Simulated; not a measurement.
{"formula": "BaIrInSn", "space_group": "R3m", "property": "Bader charges", "method": {"name": "r²SCAN, with Bader's analysis of the density", "program": "our DFT code", "known_error": "In our tests on over 100 crystals, our DFT code's and VASP's mean charges of an element differed by 0.01 e in the median, and by about 0.3 e at most, in perchlorates, where our DFT code's match a calculation with all the electrons."}, "notes": ["A Bader charge is not an oxidation state: in a salt it's usually smaller, and in an alloy it also counts how the atoms share the space.", "Our own script averages the atoms' charges, and gives any maximum of the density on a bond between two like atoms of a non-metal or metalloid to those atoms.", "Electrons between the atoms, as in an electride, count as an atom's unless the density has a maximum there.", "The values leave out spin–orbit coupling."], "values": {"mean_charges_e": {"Ba": 1.23, "Ir": -1.38, "In": 0.08, "Sn": 0.07}, "mean_basin_volumes_Å3": {"Ba": 30.2, "Ir": 29.3, "In": 27.7, "Sn": 26.4}}, "structure": {"cell": {"a": 4.606, "c": 18.535}, "sites": [["Ba", "3a", 0, 0, 0], ["Ir", "3a", 0, 0, 0.1793], ["In", "3a", 0, 0, 0.7954], ["Sn", "3a", 0, 0, 0.5439]], "relaxed_in": "r²SCAN", "starting_structure": "a calculated one from the Alexandria database"}, "ground_state": {"method": "r²SCAN", "program": "our DFT code", "energy_above_hull_meV_per_atom": 90, "magnetic_order": "none"}, "run_times": {"this_property": ["Our DFT code, r²SCAN single point with Bader charges (4 atoms, 2,048 k-points): 54 s on 4 vCPUs (Intel Xeon)."]}}